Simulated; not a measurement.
{"formula": "CoS2", "space_group": "Pa-3", "property": "optical response and colour of a metal", "method": {"name": "r²SCAN", "program": "dft", "known_error": "In our tests on 21 metals, its reflectance near 633 nm missed the measured one by 4 percentage points in the median, but by 19 to 28 in copper, TiN and AuAl₂, and in an earlier test by 38 in VN."}, "notes": ["The spectrum is that of independent particles, without local fields or spin–orbit coupling. The free electrons' damping isn't calculated, but taken as 0.1 eV. The transitions between bands are smeared by 0.1 eV, and their lifetimes, which would smooth peaks and dips, are left out.", "A reflectance is a flat surface's at normal incidence, and the colour is that of its mirror reflection in daylight. They and ε are means over polarisations. The film is free-standing and has that mean ε, and the sunlight is AM1.5G. The sphere is far smaller than the wavelength, and a value for a range is a mean over photon energy.", "These are the figures of the magnetic order that is given, and can change much with that order. The plasma energy and colour can be far off if the moments are false.", "The lowest plasmon is taken as the first energy at which ε₁ rises through zero with an ε₂ under 2, or under 5 if that zero is sharp. The strongest peak of energy loss can lie far higher. Over 8 eV ε₁ often grazes zero, so the plasmon can be many eV wide, and another zero could have counted. Its energy hasn't been tested against measurement.", "The remaining notes are on the crystal's structure and ground state.", "Without a U, r²SCAN can turn an insulating sulfide or selenide with moments into a metal, as r²SCAN did GaV₄S₈ in our tests, though most such metals had no gap in HSE06 either.", "r²SCAN can give a metal moments that are too large, or that the real one lacks, and can choose the wrong order."], "caution": "The crystal's structure or ground state is in some doubt; see the notes after the results.", "structure": {"cell": {"a": 5.527}, "sites": [["Co", "4a", 0, 0, 0], ["S", "8c", 0.3904, 0.3904, 0.3904]], "relaxed_in": "r²SCAN", "starting_structure": "a measured one from the Crystallography Open Database"}, "values": {"unscreened_plasma_energy_of_free_electrons_eV": 2.54, "lowest_plasmon_eV": 22.86, "interband_onset_eV": null, "reflectance_percent": {"450 nm": 38, "550 nm": 36, "633 nm": 34, "650 nm": 34}, "permittivity_at_633_nm": {"ε1": 12, "ε2": 7.0}, "interband_ε2": {"0.5 eV": 48, "0.75 eV": 19, "1 eV": 8.6, "1.25 eV": 3.3, "1.5 eV": 1.7, "2 eV": 7.3, "3 eV": 13, "5 eV": 7.0}, "colour_CIELAB": {"L*": 66, "a*": 1, "b*": -3, "C*": 3}, "sunlight_absorbed_by_an_opaque_piece_percent": 61, "daylight_through_a_10_nm_film_percent": 41, "absorption_of_a_small_sphere_in_water_um2_per_um3": {"400 to 700 nm": 8.9, "700 to 1350 nm": 10}, "mean_interband_ε2_from_800_to_2500_nm": 12}, "ground_state": {"method": "r²SCAN", "program": "dft", "energy_above_hull_meV_per_atom": 0, "magnetic_order": "ferromagnetic"}, "notes_on_the_results": {"notes": ["The DFT code found the electrons' ground state again for the spectrum, with its own PAW datasets, at the structure that an earlier build had relaxed. The spectrum's ε₁ includes, at each photon energy, the part from the empty bands above those that are summed, and from the atoms' cores where their datasets allow that.", "The mean ε₁ first rises through zero at 1.25 eV, but with an ε₂ of 3.7 that is too damped to count as a plasmon. With such a loss a zero counts only if its width is under a fifth of its energy, and this one's is 0.26 eV, which depends on the assumed damping. The lowest zero that is sharp, or has little loss, is the plasmon at 22.86 eV.", "Up to 8 eV, the mean ε₂ of the transitions between bands has local peaks of 14 at 3.1 eV, 11 at 4.3 eV and 9.4 at 7.5 eV. It is already over 1 at 0.3 eV, the lowest energy that is looked at, so no onset is given. A clear window, in which it stays under 1 just above the plasmon, is looked for only where the plasmon lies under 5 eV.", "Between 0.5 and 5 eV, a small sphere of it in water absorbs with its most prominent peak at 1.18 eV, where its cross-section for each volume is 25 μm² per μm³ and ε is −2.1 + 4.5i. By 5 eV that cross-section has risen further, to 47. The sphere's plasmon needs ε₁ near −3.5 and a small ε₂.", "The remaining notes are on the crystal's structure and ground state.", "The Co ions lie on a symmetry axis and, by a rough count from the net moment, may have their d level partly filled, and no run started from a Jahn–Teller distortion that alternates from ion to ion. So r²SCAN could have missed a gap that needs such a distortion, or an order of the orbitals or charges."]}, "run_times": {"this_property": ["r²SCAN single point with independent-particle optics (12 atoms, 9×9×9 k-mesh, 73 empty bands, k·p interpolation between the k-points, spin-polarised): 24 s on 16 vCPUs (Intel Xeon)."]}}